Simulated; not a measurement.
{"formula": "Ca2InNbO6", "space_group": "P2_1/c", "property": "relaxed structure and ground state", "method": {"name": "r²SCAN+D4", "program": "dft", "in_general": "The crystal is relaxed with density functional theory in a plane-wave PAW code, using r²SCAN+D4, with spin. That is r²SCAN, a meta-GGA functional, with the D4 correction for dispersion forces. DFT starts from a learned potential's guess (PET-MAD or PET-OMat) where that lies near the starting structure, and from the starting structure too where the guess goes far. A few collinear magnetic orders are tried wherever a moment survives, and the relaxation keeps the starting symmetry unless such an order lowers it. All this is at 0 K, for perfectly ordered crystals, without zero-point energy, spin–orbit coupling or a Hubbard U. D4 adds an attraction between pairs of atoms, whose strength goes by their elements, their numbers of neighbours and their estimated charges, and a term for triples. For many elements the pairs' strength can change abruptly with the number of neighbours, which put steps of up to 40 meV per atom in the energies of their measured crystals as we scaled the cells. Such steps turned up with Be, Na, Mg, K, Ca, Cr, Mn, Fe, Co, Ni, Rb, Sr, Tc, Ru, Pd, In, Sn, Cs, Ba, Eu, Re, Os, Tl and Pb, though seldom with some of them. Smaller ones, of up to about 7 meV per atom, also turned up with some of the other elements, most often Mo and W."}, "notes": ["The dispersion term of r²SCAN+D4 can change abruptly with an atom's number of neighbours. As we scaled measured crystals' cells, this put steps of up to 25 meV per atom in the energies of some with Ca, and of up to 8 meV per atom in the energies of some with In. We didn't check this crystal or its elements' references for such a step. One could make its cell and energy wrong."], "structure": {"cell": {"a": 5.499, "b": 5.711, "c": 9.638, "beta": 124.96}, "sites": [["Ca", "4e", 0.2621, -0.0556, 0.7475], ["In", "2a", 0, 0, 0], ["Nb", "2d", 0.5, 0, 0.5], ["O", "4e", 0.1542, -0.0409, 0.2608], ["O", "4e", 0.2595, 0.1895, 0.5519], ["O", "4e", 0.3746, 0.7119, 0.5599]], "relaxed_in": "r²SCAN+D4", "starting_structure": "a measured one from the Crystallography Open Database", "before_relaxation": {"space_group": "P2_1/c", "cell": {"a": 5.528, "b": 5.711, "c": 9.666, "beta": 124.89}, "sites": [["Ca", "4e", 0.25, 0, 0.75], ["In", "2a", 0, 0, 0], ["Nb", "2d", 0.5, 0, 0.5], ["O", "4e", 0.1573, 0, 0.2613], ["O", "4e", 0.2613, 0.1867, 0.552], ["O", "4e", 0.3653, 0.7093, 0.552]]}}, "values": {"volume_Å3_per_atom": 12.4, "density_g_per_cm3": 5.14, "formation_energy_eV_per_atom": -2.947, "band_gap_eV": 4.06, "least_direct_gap_eV": 4.26, "magnetic_order": "none"}, "measured": ["The calculation began from the structure of COD 1533610 (Journal of Solid State Chemistry 177 979 2004)."], "notes_on_the_results": {"notes": ["Relaxed Ca₂InNbO₆: space group P2_1/c, 20 atoms in the primitive cell, 12.40 Å³ per atom, 5.14 g/cm³", "Neighbours: Ca has 8 O at 2.31 to 2.85 Å [1 more O at 3.30 Å]. In has 6 O (2 at 2.15 and 4 at 2.16 Å) [InO₆ octahedron, angles 87 to 93°]. Nb has 6 O (2 at 1.98 and 4 at 1.99 Å) [NbO₆ octahedron]. O1 has 1 Nb at 1.99 Å, 1 In at 2.16 Å and 2 Ca at 2.31 and 2.40 Å. O2 has 1 Nb at 1.98 Å, 1 In at 2.15 Å and 3 Ca (1 at 2.34, 1 at 2.64 and 1 at 2.77 Å). O3 has 1 Nb at 1.99 Å, 1 In at 2.16 Å and 3 Ca (1 at 2.35, 1 at 2.59 and 1 at 2.85 Å). The shortest Ca–In distance is 3.20 Å, Ca–Nb 3.23 Å, Ca–Ca 3.85 Å and In–Nb 3.95 Å.", "DFT ends in this structure both from the starting structure and from a learned potential's guess.", "Formation energy: −2.947 eV per atom, from fcc Ca (space group Fm-3m), fcc In (space group Fm-3m, not its usual form), bcc Nb (space group Im-3m) and O₂ molecules.", "Magnetism: no moments survive from a start with parallel spins.", "Band gap (r²SCAN+D4): 4.06 eV, indirect, from a point near k = (0.26, 0.32, −0.15) to Γ. The least direct gap is 4.26 eV, at a point near k = (0.06, 0, 0.01). Here k is in the reciprocal axes of the conventional cell."]}, "run_times": {"this_calculation": ["The learned potential PET-MAD, first guess at the structure, which DFT may not use (20 atoms): 15 s on 4 vCPUs (AMD EPYC).", "r²SCAN+D4 single point, 2 runs (20 atoms, 36 k-points, spin-polarised): 64 to 71 s each on 4 vCPUs (Intel Xeon).", "r²SCAN+D4 single point (20 atoms, 150 k-points): 10 s on 16 vCPUs (Intel Xeon).", "r²SCAN+D4 relaxation (20 atoms, 36 k-points, 5 steps): 13 s on 16 vCPUs (AMD EPYC).", "r²SCAN+D4 relaxation (20 atoms, 24 k-points, 7 steps): 67 s on 4 vCPUs (Intel Xeon).", "r²SCAN+D4 single point with band energies, 2 runs (20 atoms, 36 k-points): 14 s (bands at 37 k-points) and 15 s (bands at 92 k-points) on 16 vCPUs (Intel Xeon).", "r²SCAN+D4 single point with band energies (20 atoms, 36 k-points, bands at 27 k-points): 37 s on 4 vCPUs (Intel Xeon).", "Together these used 31 vCPU-minutes."]}}